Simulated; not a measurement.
{"formula": "Lu2PoS2", "space_group": "Immm", "property": "refractive index and optical absorption", "method": {"name": "r²SCAN+rVV10 by independent particles, moved to HSE06's gap, without excitons, local fields, phonons or spin–orbit coupling", "program": "dft", "known_error": "In our tests on 54 crystals with direct gaps over 1.2 eV, it missed the refractive index measured below the gap by 3% on average, while Abbe numbers were about a quarter too high, and absorption near the edge was often only half the measured."}, "notes": ["If p, d or f levels of Po form a band edge, spin–orbit coupling mixes them, which can shrink the spread between polarisations.", "The onsets share the error of HSE06's gap. We have no test against measurement on compounds of Po or At, and in our tests on 56 of Tl, Pb or Bi, HSE06 without spin–orbit coupling missed the measured gap by 0.5 eV on average, and was usually too wide.", "Coordinates of k are in the reciprocal axes of the conventional cell.", "The remaining notes are on the crystal's structure and ground state.", "Nearly all the compounds of Po from which the hull is built are copies of like elements' compounds, so a missing competing phase is likelier than usual.", "Without spin–orbit coupling, the gap in r²SCAN+rVV10 of a compound of Pb, Bi or Po can be far wider than the real one, as it is in PbTe and Bi₂Te₃.", "With spin–orbit coupling a gap in r²SCAN+rVV10 is usually too narrow, so it needn't be nearer the real one than the gap without."], "caution": "Some of these results are doubtful; see the notes after them.", "structure": {"cell": {"a": 4.111, "b": 5.235, "c": 13.282}, "sites": [["Lu", "4i", 0, 0, 0.1706], ["Po", "2b", 0, 0.5, 0.5], ["S", "4j", 0.5, 0, 0.2988]], "relaxed_in": "r²SCAN+rVV10", "starting_structure": "a guess, made by putting other elements into another crystal's structure, with its cell estimated from like compounds, by learned potentials and a fit to DFT's volumes"}, "values": {"refractive_index_at_long_wavelengths": 2.66, "electronic_permittivity": 7.08, "refractive_index_at_589_nm": 3.01, "refractive_index_at_589_nm_by_polarisation": {"along a": 3.29, "along b": 2.64, "along c": 3.06}, "birefringence_at_long_wavelengths": 0.378, "birefringence_at_589_nm": 0.65, "abbe_number": null, "onset_of_direct_absorption_at_1_per_μm_eV": 2.4, "onset_above_band_gap_eV": 0.36, "onset_of_direct_absorption_at_10_per_μm_eV": 2.61, "direct_absorption_at_589_nm_per_μm": 0, "efficiency_of_an_ideal_solar_cell_0.5_μm_thick_by_direct_absorption_percent": 11.7}, "ground_state": {"method": "r²SCAN+rVV10", "program": "dft", "energy_above_hull_meV_per_atom": 21, "magnetic_order": "none"}, "notes_on_the_results": {"notes": ["Every transition is moved up by 0.40 eV, which makes the least direct gap 2.40 eV, as in HSE06. The band gap in HSE06 is 2.05 eV, and without phonons nothing is absorbed between the two.", "The transition across r²SCAN+rVV10's least direct gap, at a point near k = (0.36, 0, 1), is allowed: its Kane energy 2|p|²/m is 1.36 eV, as a mean over polarisations (0.00 along a, 0.00 along b and 4.1 along c).", "Some polarisation reaches 1 per μm at 2.40 eV, and at 2.69 eV all of them do, a spread of 0.29 eV. By axis, it is first reached at 2.53 eV along a, 2.69 eV along b and 2.40 eV along c.", "Up to 9 eV, the mean ε₂, smoothed by 0.1 eV, has peaks of 6.2 at 3.0 eV, 9.2 at 4.6 eV and 7.7 at 6.6 eV.", "The mean index rises by 0.5878 from 656 to 486 nm, for an Abbe number of 3.4, which doesn't count, since the crystal absorbs at or near those wavelengths.", "Sunlight (AM1.5G) offers 13.6 mA/cm² above the band gap of 2.05 eV, of which a film 500 nm thick on a mirror, with no reflection at its front, absorbs 7.4 by direct transitions. With only the radiative loss of a perfect absorber with that gap, a film's efficiency would be 11.7%. With so indirect a gap a real film also absorbs with a phonon's help, as silicon does, and could be far more efficient.", "Spin–orbit coupling, which is left out, narrows the least direct gap by 0.23 eV, and may move the onsets by as much. A solar cell's efficiency could be far from this one."]}, "run_times": {"this_property": ["HSE06 single point with band energies (5 atoms, 72 k-points, bands at 3 k-points): 11 s on 16 vCPUs (AMD EPYC).", "r²SCAN+rVV10 single point with independent-particle optics, 2 runs (5 atoms, 144 k-points): 11 s (1 k-point for the optics, 20 empty bands) and 68 s (36 empty bands, k·p interpolation between the k-points) on 4 vCPUs (AMD EPYC).", "Together these used 8.2 vCPU-minutes."]}}